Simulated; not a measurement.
{"step": "AlI* → Al* + I*", "face": "Al₃Ta(110)", "about": "Part of a network of reactions for the thermal atomic layer deposition of Al3Ta on itself. The slab was cut from the crystal at rev-vdW-DF2's lattice (a = 3.846, c = 8.550 Å), and is 8.1 Å thick, with its lowest 57% of atoms held and Al outermost. In rev-vdW-DF2 it had the lowest surface energy of 23 endings of 9 low-index faces that aren't polar, each in its smallest cell, at chemical potentials midway between those of the film's equilibria with its two neighbouring solids. In rev-vdW-DF2's tests of this slab with Cl, CO and an adatom, a finer k-mesh than the energies' moved an energy of adsorption by up to 0.01 eV (0.7%), a wider cell (where the site was the same) by 0.01 eV (0.6%), and more held layers by 0.04 eV (2.3%), where the percentages are of those energies' mean size.", "method": "Plane-wave PAW DFT in our DFT code. rev-vdW-DF2 made the structures and vibrations, from starts that learned potentials proposed, and r²SCAN+rVV10, optB88-vdW and RPBE are single points on those structures. optB88-vdW is close kin to rev-vdW-DF2, so their agreement shows little, and RPBE has no dispersion, so it binds large fragments too weakly. A star marks what is adsorbed. Each fragment is alone in its cell on a clean face, where a film that grows is crowded and rough. Energies are electronic, with no zero-point energy unless they say so. The slab is Al66Ta18, with its lowest 48 atoms held, in a cell of 1.40 nm² by 25 Å, with a dipole correction. Its k-mesh is 2×2 shifted for structures and 3×3 for energies, which are extrapolated from a Gaussian smearing of 0.2 eV. Each energy had a search for lower electronic states. rev-vdW-DF2's also tested for a magnet, and the other methods have spin only where it found one. Wavenumbers are with the slab held still, so by the reduced mass the stretch of a bond to one of its atoms is too low, by up to about half where that atom is much the lighter. Reactants and products are each at their lowest found, and apart, from runs that aren't among those timed here. Free molecules and solids were relaxed in rev-vdW-DF2 too, in cells and meshes of their own, and each method has one cutoff for them and the slab. Atoms count as bonded within 1.22 times the sum of their covalent radii plus 0.1 Å, and hollows of different stacking aren't told apart.", "search": "The learned potential PET-MAD began 18 scans and 40 guesses with the bonds half made, and refined the lowest, which it also tried at 24 other places. Another learned potential climbed from 32 copies of the lowest tops. DFT tried 4 of the lowest paths, and a lower one may exist. Moves between sites and conformers are taken to be faster than the step. One calculator jumped between all these structures, which is the likely cause of any warning on its trajectory's energy.", "known_errors": ["Against 15 barriers of small molecules on Ru, Rh, Ir and NiAl, derived from measurements (three are those of functionals that match molecular beams, one of them RPBE), the mean absolute error was 0.41 eV (46% of the mean size) in rev-vdW-DF2, 0.50 (55%) in r²SCAN+rVV10, 0.35 (39%) in optB88-vdW and 0.16 (18%) in RPBE. On average rev-vdW-DF2 put the 7 from the gas 0.56 eV (77%) too low, the 5 splittings on the surface 0.29 eV (31%) too low and the 3 recombinations 0.28 eV (22%) too high. In rev-vdW-DF2, 29 differences between them of over 0.2 eV (0.87 on average) were 58% off, and 86% had the right sign. So rev-vdW-DF2 missed our pass mark (0.2 eV and 25%, with differences under 50% off and 85% right in sign). RPBE met it. Trends between faces are barely tested. No measured case had a halogen, a precursor or a large ligand, or was on Mo or a silicide.", "In all 26 whole reactions that were checked against tabulated enthalpies (of metal halides, carbonyls and RuO₄), all four methods put the way from the gaseous precursor to the film too far uphill, by a mean 1.6 to 1.9 eV a molecule (47% to 57% of the mean size). Their spread doesn't show this error, and how it's shared among the steps is unknown.", "A random 162 steps were searched again on PET-MAD alone, about three times as hard and from another seed. In rev-vdW-DF2 its top was over 0.1 eV lower (about 14% of a typical barrier) in 24, and that much higher in 11. Only 10 of the lower ones were converged saddles that lead to the products, and those were at most 0.5 eV lower.", "As a test of the program alone, VASP made r²SCAN+rVV10 single points on the same structures for 1099 steps of smaller fragments without spin. Its barriers differed from our DFT code's by a mean 0.004 eV (0.6% of their mean size), and by at most 0.03."], "outcome": "The top is a saddle that was converged on DFT's forces, with a negative curvature along its mode. DFT relaxations from its two sides gave the structures before and after it. Those could stop at 0.05 eV/Å, so either may be a shelf and no true minimum.", "top_above_the_reactants_eV": {"rev-vdW-DF2": 0.11, "r²SCAN+rVV10": 0.08, "optB88-vdW": 0.13, "RPBE": 0.09, "range": "0.05 eV, 49% of their mean size (0.05 eV without RPBE)"}, "top_above_the_free_molecule_eV": {"rev-vdW-DF2": -1.58, "r²SCAN+rVV10": -1.92, "optB88-vdW": -1.49, "RPBE": -1.14, "range": "0.78 eV, 51% of their mean size (0.43 eV without RPBE)", "signs": "agree"}, "reaction_energy_eV": {"rev-vdW-DF2": -0.32, "r²SCAN+rVV10": -0.33, "optB88-vdW": -0.3, "RPBE": -0.38, "range": "0.08 eV, 24% of their mean size (0.03 eV without RPBE)", "signs": "agree"}, "rates": {"about": "By transition-state theory, at kT/h over the highest in free energy of the top and the two sides, with no tunnelling, diffusion or count of equivalent paths. Where two fragments meet, a constant is per site, and is to be multiplied by both coverages. The adsorbate's atoms vibrate harmonically on a rigid slab, with imaginary modes and those under 50 cm⁻¹ raised to that, which understates the entropy of what is loosely bound.", "°C": [200, 300, 400], "forward": {"rev-vdW-DF2_zero_point_change_to_the_top_eV": -0.02, "rev-vdW-DF2_prefactor_over_the_top_at_300_°C_per_s": "4.4e+12", "log10_rate_constant_per_s": {"rev-vdW-DF2": [11.6, 11.8, 11.9], "r²SCAN+rVV10": [11.9, 12.0, 12.2], "optB88-vdW": [11.4, 11.6, 11.8], "RPBE": [11.8, 12.0, 12.1], "range": [0.5, 0.4, 0.4], "range_without_RPBE": [0.5, 0.4, 0.4]}}, "backward": {"rev-vdW-DF2_zero_point_change_to_the_top_eV": 0.0, "rev-vdW-DF2_prefactor_over_the_top_at_300_°C_per_s": "1.8e+12", "log10_rate_constant_per_s": {"rev-vdW-DF2": [7.7, 8.5, 9.1], "r²SCAN+rVV10": [7.8, 8.6, 9.1], "optB88-vdW": [7.6, 8.4, 9.0], "RPBE": [7.2, 8.1, 8.7], "range": [0.6, 0.5, 0.4], "range_without_RPBE": [0.2, 0.2, 0.1]}}, "from_the_gas": {"about": "Of an ideal gas that is trapped at every collision, and then either leaves or takes this step, on 15 sites a nm².", "collisions_per_site_and_s_at_10_Pa": [6500.0, 5900.0, 5500.0], "log10_chance_per_collision": {"rev-vdW-DF2": [0.0, 0.0, 0.0], "r²SCAN+rVV10": [0.0, 0.0, 0.0], "optB88-vdW": [0.0, 0.0, 0.0], "RPBE": [0.0, 0.0, 0.0], "range": [0.0, 0.0, 0.0], "range_without_RPBE": [0.0, 0.0, 0.0]}}}, "in_rev-vdW-DF2": {"apart": {"AlI*": "Al to 4 Al and 1 Ta; I to 1 Al", "Al*": "Al to 5 Al", "I*": "I to 2 Al"}, "along_the_path": {"before": {"eV_against_the_top_on_the_structures_mesh": -0.09, "parting_Al1–I2_Å": 2.61, "bonded": "Al to 4 Al and 1 Ta; I to 1 Al"}, "top": {"eV_against_the_top_on_the_structures_mesh": 0.0, "parting_Al1–I2_Å": 2.7, "bonded": "Al to 3 Al and 1 Ta; I to 1 Al"}, "after": {"eV_against_the_top_on_the_structures_mesh": -0.41, "parting_Al1–I2_Å": 4.1, "bonded": "Al to 5 Al; I to 2 Al"}}, "at_the_top": {"bonds_to_the_slab_Å": {"Al1–Al(s)": [2.55, 2.86, 2.94], "Al1–Ta(s)": [2.68], "I2–Al(s)": [2.97]}, "own_bonds_Å": {"Al1–I2": 2.7}, "bader_charge_e": -0.28, "bader_charges_e": {"Al1": 0.42, "I2": -0.7}, "work_function_eV": {"clean": 4.01, "with_it": 4.29}, "d_band_centre_of_the_bonded_atoms_when_clean_eV": 0.47, "largest_move_of_a_slab_atom_Å": 0.29, "wavenumbers_cm-1": "20 26 56 93 201 298", "structure_Å": "Al1 0.00 0.00 1.30; I2 1.58 -1.48 2.91; Ta(s) 0.46 -0.23 -1.33; Al(s) -1.00 2.09 0.24; Al(s) -0.96 -2.35 -0.03; Al(s) 1.77 1.94 -0.01; Al(s) 1.83 -2.32 0.07"}}, "notes": ["No barrier was sought between the gas and its adsorbed state."], "doubts": ["Some of these results are doubtful; see the notes after them."], "notes_on_the_results": {"doubts": ["AlI* moves an atom of the slab by 0.86 Å, so it doesn't simply lie on the face as that was cut.", "On a rigid slab the saddle has no imaginary mode, so its lowest one is left out of the rates."]}, "run_times": ["a search for a fragment's poses with the learned potential PET-MAD (86 atoms): 108 s on 16 vCPUs (AMD EPYC).", "a search for a step's saddles with the learned potential PET-MAD (86 atoms): 795 s on 16 vCPUs (Intel Xeon).", "rev-vdW-DF2 search for a saddle and its ends in our DFT code, with the learned potential PET-MAD choosing the steps, 2 runs (86 atoms): 365 to 4,335 s each on 16 vCPUs (AMD EPYC, Intel Xeon).", "rev-vdW-DF2 relaxation of a slab in our DFT code (84 atoms): 35 s on 16 vCPUs (AMD EPYC).", "rev-vdW-DF2 single point on a slab in our DFT code, with a search for lower electronic states, 3 runs (84 to 86 atoms): 18 to 240 s each on 16 vCPUs (AMD EPYC).", "r²SCAN+rVV10 single point on a slab in our DFT code, with a search for lower electronic states, 2 runs (84 to 86 atoms): 119 to 126 s each on 16 vCPUs (AMD EPYC).", "optB88-vdW single point on a slab in our DFT code, with a search for lower electronic states, 2 runs (84 to 86 atoms): 29 to 61 s each on 16 vCPUs (AMD EPYC).", "RPBE single point on a slab in our DFT code, with a search for lower electronic states, 2 runs (84 to 86 atoms): 28 to 36 s each on 16 vCPUs (AMD EPYC).", "searches for saddles and their ends with a learned potential, and not DFT (86 atoms): 8 s on one shared H100.", "rev-vdW-DF2 force constants of an adsorbate by finite differences in our DFT code (86 atoms): 366 s on 16 vCPUs (Intel Xeon)."]}